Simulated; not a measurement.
{"subject": "A step of wet etching: the Si–Si bond of SiH₂(OH)–SiH₂F, attacked in water by H₂O₂, as an oxidant, with 3 further water molecules", "context": "The cluster is a free molecule that stands for one site of silicon, with no lattice to hold it. The etchant is met in peroxide baths. Clusters and etchants are crossed systematically, so this needn't be a workable etch, and one step's rate isn't a film's etch rate.", "cluster_smiles": "O[SiH2:1][SiH2:2]F", "etchant_smiles": "[OH:3][OH:4]", "numbered_atoms": "1 is the centre, 2 leaves it, and 3 or an atom like it attacks, and parts from 4. Protons on N, O, S and halogens are free to move, so the names are of the starting forms.", "total_charge": 0, "method": {"search": "A learned potential (OrbMol-v2), with a correction for the solvent that we fitted to DFT, searched at random for the complexes, intermediates and saddles, with protons passing directly or by way of the other molecules. It kept only paths on which the named etchant breaks the named bond, though a water may bind the centre too, and which leave the cluster's other bonds whole. So an attack by another of the molecules, on another bond or on a capping group may be faster. Most of that search ran on a quicker network that we taught to copy the potential, which then refined the lowest. All structures are closed shells, so no path by way of radicals, or of the solid's own electrons and holes, was searched.", "structures_and_vibrations": "B3LYP-D4 in PySCF, in a C-PCM continuum of water with SMD's radii (but at least 2 Å for metals), then converged the lowest candidates, followed each saddle downhill to both its ends by relaxations in short steps, and gave the vibrations, by differences of its forces. Its basis is def2-SVP on H to F, and def2-TZVP on heavier atoms without the main groups' f functions, with diffuse functions on N, chalcogens and halogens. Every structure, vibration and energy here is from DFT or beyond. ", "energies": "Final energies are single points by PySCF, in the def2-TZVPD basis with density fitting, in SMD's continuum of water at 25 °C, with SMD18's radii for Br and I and at least 2 Å for each metal. Elements past Kr have def2's scalar-relativistic core potentials, and there is no other relativity, no spin–orbit coupling and no counterpoise correction. The second continuum is C-PCM, with 1.2 times the van der Waals radii (1.32 Å for H, and at least 2.4 Å for metals) and no surface tensions. The values in a vacuum are on the same structures. There most ions with two or more negative charges don't bind their last electrons, which only the basis holds in. CCSD(T) is a composite estimate of its basis limit in a vacuum, with ωB97M-V's solvation energy added: Hartree–Fock in quadruple zeta, MP2's correlation extrapolated from triple and quadruple zeta (both by PySCF), and Psi4's DLPNO-CCSD(T) less its local MP2 in triple zeta, with its normal cut-offs, but for a tight one on pairs and looser ones on triples. The bases are jun-cc-pV(n+d)Z for H, B to F and Al to Cl, cc-pwCVnZ for the d block, and aug-cc-pwCVnZ less its highest diffuse shell for the heavier p block, with core potentials from Cu on. The d block's outer cores and the heavier p block's d shells are correlated, and other cores are frozen. On 14 small reactions of ours, the local approximation was 0.014 eV (0.6% of their mean size) from canonical CCSD(T) on average, and at most 0.04 eV (3%), and bound every complex a little too weakly.", "charges_and_bond_orders": "Charges, Wiberg's bond orders (both in intrinsic atomic orbitals) and frontier levels are ωB97M-V's in SMD. Atoms are numbered by their lines in that point's own structure, and angles are in degrees.", "free_energies": "A free energy adds to each method's energy the zero-point and thermal terms of a rigid rotor and harmonic oscillator, with Grimme's free-rotor entropy for soft modes, at 1 mol/L. Each state is the lowest arrangement that was found for it, with no symmetry number or entropy of conformers, so values are for one bond. Changes of conformer and of hydrogen bonds, the moves of protons away from an intermediate's centre or within the reactants' and products' complexes, and a metal's uptake of water are all taken to be fast.", "barriers_and_rates": "The barrier is the largest rise in free energy along the path, from the separate reactants, their complex, or any intermediate that is reached before that rise's top. B3LYP-D4, with estimated thermal terms, judges which minima off the path are so reached. But where such a minimum seemed deep enough to raise the barrier, and its way in lay within about 30 kJ/mol of that top, ωB97M-V at 25 °C settles it for all methods. Every method's barrier is along the path that is lowest by ωB97M-V, which needn't be its own lowest. Rates are Eyring's, with no tunnelling or recrossing. The continuum is that of pure water at 25 °C at every temperature, which is a rough stand-in for a hot or concentrated bath, and its own entropy is counted in the energy. Bringing molecules together costs a gas's entropy here, so a barrier from the separate reactants probably grows too fast with temperature, by roughly 15 kJ/mol in 100 K, and these rates give no reliable activation energy."}, "known_errors": "These calculations missed their check against measurements, in every method. On 31 measured rates of molecules in water, ωB97M-V's barriers are 13 kJ/mol (17%) off on average, which is over a hundredfold in rate. It orders 49 of 53 clearly different pairs of molecules' rates rightly, but its differences are about as far off as the measured ones are large. Against 19 etch rates of Si, Ge and their compounds, each taken as one site's barrier, it's 27 kJ/mol (30%) off, and orders only 16 of 21 clear pairs rightly, so it doesn't predict selectivities. Its 22 activation energies are 30 kJ/mol (51%) too low on average. No molecule tested an oxidation, fluoride's attack on Si, or any bond of Si or Ge but Si–O, and nothing tested HfO₂, ZrO₂, a low-k film or any III–V compound but AlN. For Si–Si and Si–H bonds, ωB97M-V's barriers are 4 kJ/mol (5%) off on average against five etch rates of silicon, in baths with no oxidant. In our oxidations by peroxides, ωB97M-V is on average 14 kJ/mol (about 12% of the barrier) above CCSD(T) at 100 highest saddles whose O–O is over 1.7 Å, by up to 49, but on average level with it at 292 shorter ones. So a barrier with a long O–O is probably too high, and its choice between two mechanisms with unlike O–O lengths is unreliable. The products' complex is the lowest oxidised form that was found, which may lie further steps beyond the last saddle. In our own tests, three new searches in place of the one, with an earlier and less thorough way of following them up, moved 102 barriers by 4 kJ/mol (6%) on average, 13 of them by over 10, and by at most 26. Converging and vibrating the structures again in a triple-zeta basis on every atom moved 21 smaller cases' barriers by 1.2 kJ/mol (1.4%) on average, and by at most 4. The forces leave out the grid's response. Adding it, on a finer grid, moved 34 structures' free energies by 0.3 kJ/mol on average (0.4% of a typical barrier), and by at most 3.", "separate_reactants": {"about": "The zero of every level is the cluster alone at 1 mol/L, and the etchant together with its waters at 1 mol/L, each in the continuum.", "cluster": {"centre": "Si2", "centre's_charge": 0.85, "centre's_neighbours": [{"atoms": "Si2–Si3", "group": "SiH₂(F), which leaves", "length_ang": 2.351, "bond_order": 0.95, "charge": 0.91}, {"atoms": "Si2–O1", "group": "OH", "length_ang": 1.664, "bond_order": 0.76, "charge": -0.91, "hydrogen_bonds_accepted": 0, "angle_from_the_leaving_atom": 106}, {"atoms": "Si2–H6", "group": "H", "length_ang": 1.488, "bond_order": 0.9, "charge": -0.17, "angle_from_the_leaving_atom": 109}, {"atoms": "Si2–H7", "group": "H", "length_ang": 1.487, "bond_order": 0.91, "charge": -0.17, "angle_from_the_leaving_atom": 111}], "highest_filled_eV": -10.181, "lowest_empty_eV": 0.688}, "etchant_with_its_waters": {"molecules": "H₂O₂ + 3 H₂O", "highest_filled_eV": -10.452}}, "mechanism": "oxidation in several steps", "lowest_path_found": [{"point": "the reactants' complex", "molecules": "Si₂H₅OF + H₂O₂ + 3 H₂O", "free_energy_at_25_C_kJ_per_mol": {"ωB97M-V": 16.2, "PBE0-D3(BJ)": 16.0, "r²SCAN-D4": 13.5, "LC-ωPBE-D3(BJ)": 19.3, "CCSD(T)": 22.5, "ωB97M-V in C-PCM": 16.1}, "energy_without_thermal_terms_by_ωB97M-V_kJ_per_mol": -41.8, "centre": "Si2", "centre's_charge": 0.84, "centre's_neighbours": [{"atoms": "Si2–Si3", "group": "SiH₂(F), which leaves", "length_ang": 2.355, "bond_order": 0.93, "charge": 0.85}, {"atoms": "Si2–O1", "group": "OH", "length_ang": 1.656, "bond_order": 0.77, "charge": -0.94, "hydrogen_bonds_accepted": 0, "angle_from_the_leaving_atom": 112}, {"atoms": "Si2–H11", "group": "H", "length_ang": 1.487, "bond_order": 0.92, "charge": -0.16, "angle_from_the_leaving_atom": 110}, {"atoms": "Si2–H12", "group": "H", "length_ang": 1.489, "bond_order": 0.89, "charge": -0.19, "angle_from_the_leaving_atom": 110}]}, {"point": "saddle 1", "what": "Between the two ends of its descents, Si3–O5 forms and H15 moves from O5 to O8.", "unstable_mode_per_cm": "474i", "that_mode_mostly_changes": ["O5–H15", "O8–H15"], "free_energy_at_25_C_kJ_per_mol": {"ωB97M-V": 31.6, "PBE0-D3(BJ)": 25.0, "r²SCAN-D4": 17.6, "LC-ωPBE-D3(BJ)": 29.2, "CCSD(T)": 46.2, "ωB97M-V in C-PCM": 35.4}, "energy_without_thermal_terms_by_ωB97M-V_kJ_per_mol": -23.4, "note": "By ωB97M-V, with the thermal terms, it lies under a neighbouring minimum, and so is no barrier from that side.", "centre": "Si2", "centre's_charge": 0.78, "centre's_neighbours": [{"atoms": "Si2–Si3", "group": "SiH₂(F)(O), which leaves", "length_ang": 2.355, "bond_order": 0.93, "charge": 0.87}, {"atoms": "Si2–O1", "group": "OH", "length_ang": 1.682, "bond_order": 0.72, "charge": -0.89, "hydrogen_bonds_accepted": 1, "angle_from_the_leaving_atom": 113}, {"atoms": "Si2–H11", "group": "H", "length_ang": 1.49, "bond_order": 0.91, "charge": -0.17, "angle_from_the_leaving_atom": 111}, {"atoms": "Si2–H12", "group": "H", "length_ang": 1.49, "bond_order": 0.92, "charge": -0.17, "angle_from_the_leaving_atom": 112}], "other_changing_bonds": [{"atoms": "Si3–O5", "length_ang": 2.039, "bond_order": 0.34}, {"atoms": "O5–H15", "length_ang": 1.248, "bond_order": 0.39}, {"atoms": "O8–H15", "length_ang": 1.176, "bond_order": 0.46}], "other_imaginary_modes_counted_as_real_per_cm": ["44i"]}, {"point": "intermediate 1", "what": "an intermediate with the bond whole", "molecules": "Si₂H₆O₃F⁻ + H₃O⁺ + 2 H₂O", "free_energy_at_25_C_kJ_per_mol": {"ωB97M-V": 31.6, "PBE0-D3(BJ)": 25.8, "r²SCAN-D4": 18.8, "LC-ωPBE-D3(BJ)": 30.7, "CCSD(T)": 45.5, "ωB97M-V in C-PCM": 36.2}, "energy_without_thermal_terms_by_ωB97M-V_kJ_per_mol": -25.0, "centre": "Si2", "centre's_charge": 0.76, "centre's_neighbours": [{"atoms": "Si2–Si3", "group": "SiH₂(F)(O), which leaves", "length_ang": 2.353, "bond_order": 0.92, "charge": 0.88}, {"atoms": "Si2–O1", "group": "OH", "length_ang": 1.688, "bond_order": 0.7, "charge": -0.89, "hydrogen_bonds_accepted": 1, "angle_from_the_leaving_atom": 113}, {"atoms": "Si2–H11", "group": "H", "length_ang": 1.492, "bond_order": 0.91, "charge": -0.17, "angle_from_the_leaving_atom": 111}, {"atoms": "Si2–H12", "group": "H", "length_ang": 1.489, "bond_order": 0.93, "charge": -0.16, "angle_from_the_leaving_atom": 112}], "imaginary_modes_counted_as_real_per_cm": ["2i"]}, {"point": "saddle 2", "what": "Between the two ends of its descents, Si2–O6 forms, Si2–Si3 breaks, O5–O6 breaks, H18 moves from O7 to O5 and H19 moves from O8 to O7.", "unstable_mode_per_cm": "329i", "that_mode_mostly_changes": ["O5–O6", "Si2–O6"], "free_energy_at_25_C_kJ_per_mol": {"ωB97M-V": 68.0, "PBE0-D3(BJ)": 51.7, "r²SCAN-D4": 23.8, "LC-ωPBE-D3(BJ)": 83.5, "CCSD(T)": 72.0, "ωB97M-V in C-PCM": 72.1}, "energy_without_thermal_terms_by_ωB97M-V_kJ_per_mol": 12.0, "centre": "Si2", "centre's_charge": 0.74, "centre's_neighbours": [{"atoms": "Si2–Si3", "group": "SiH₂(F)(O), which leaves", "length_ang": 2.448, "bond_order": 0.71, "charge": 1.07}, {"atoms": "Si2–O1", "group": "OH", "length_ang": 1.707, "bond_order": 0.68, "charge": -0.86, "hydrogen_bonds_accepted": 1, "angle_from_the_leaving_atom": 110}, {"atoms": "Si2–O6", "group": "O(O)(Si)", "length_ang": 2.546, "bond_order": 0.14, "charge": -0.58, "hydrogen_bonds_accepted": 0, "angle_from_the_leaving_atom": 40}, {"atoms": "Si2–H11", "group": "H", "length_ang": 1.501, "bond_order": 0.89, "charge": -0.2, "angle_from_the_leaving_atom": 110}, {"atoms": "Si2–H12", "group": "H", "length_ang": 1.494, "bond_order": 0.9, "charge": -0.19, "angle_from_the_leaving_atom": 119}], "other_changing_bonds": [{"atoms": "O5–O6", "length_ang": 1.591, "bond_order": 0.83}, {"atoms": "O7–H19", "length_ang": 1.494, "bond_order": 0.21}, {"atoms": "O8–H19", "length_ang": 1.041, "bond_order": 0.62}]}, {"point": "the products' complex", "molecules": "Si₂H₅O₂F + 4 H₂O", "free_energy_at_25_C_kJ_per_mol": {"ωB97M-V": -555.0, "PBE0-D3(BJ)": -535.4, "r²SCAN-D4": -551.0, "LC-ωPBE-D3(BJ)": -542.7, "CCSD(T)": -561.2, "ωB97M-V in C-PCM": -560.2}, "energy_without_thermal_terms_by_ωB97M-V_kJ_per_mol": -613.9, "centre": "Si2", "centre's_charge": 1.39, "centre's_neighbours": [{"atoms": "Si2–Si3", "group": "SiH₂(F)(O), which leaves", "length_ang": 3.189, "bond_order": 0, "charge": 1.46}, {"atoms": "Si2–O1", "group": "OH", "length_ang": 1.64, "bond_order": 0.78, "charge": -0.91, "hydrogen_bonds_accepted": 1}, {"atoms": "Si2–O6", "group": "O(Si)", "length_ang": 1.648, "bond_order": 0.69, "charge": -1.02, "hydrogen_bonds_accepted": 0}, {"atoms": "Si2–H11", "group": "H", "length_ang": 1.478, "bond_order": 0.88, "charge": -0.2}, {"atoms": "Si2–H12", "group": "H", "length_ang": 1.474, "bond_order": 0.89, "charge": -0.19}]}], "barrier": {"at_25_C_kJ_per_mol": {"ωB97M-V": 68.0, "PBE0-D3(BJ)": 51.7, "r²SCAN-D4": 23.8, "LC-ωPBE-D3(BJ)": 83.5, "CCSD(T)": 72.0, "ωB97M-V in C-PCM": 72.1}, "range_over_the_methods_kJ_per_mol": 59.7, "that_range_as_percent_of_ωB97M-V's_barrier": 88, "by_ωB97M-V_it_runs": "from the separate reactants to saddle 2", "its_parts_by_ωB97M-V_kJ_per_mol": {"energy_in_a_vacuum": -16.5, "the_continuum": 28.5, "zero_point_energy": 1.5, "thermal_enthalpy": -3.2, "minus_T_times_entropy": 57.7}, "the_same_rise_by_the_structures'_B3LYP-D4_kJ_per_mol": 57.0}, "rates": [{"celsius": 25, "barrier_by_ωB97M-V_kJ_per_mol": 68.0, "log10_of_the_rate_per_second_with_1_mol_per_L_of_etchant": {"ωB97M-V": 0.9, "PBE0-D3(BJ)": 3.7, "r²SCAN-D4": 8.6, "LC-ωPBE-D3(BJ)": -1.8, "CCSD(T)": 0.2, "ωB97M-V in C-PCM": 0.2}, "log10_of_the_dilute_rate_constant_from_the_separate_reactants_by_ωB97M-V_L_per_mol_s": 0.9}, {"celsius": 80, "barrier_by_ωB97M-V_kJ_per_mol": 79.0, "log10_of_the_rate_per_second_with_1_mol_per_L_of_etchant": {"ωB97M-V": 1.2, "PBE0-D3(BJ)": 3.6, "r²SCAN-D4": 7.7, "LC-ωPBE-D3(BJ)": -1.1, "CCSD(T)": 0.6, "ωB97M-V in C-PCM": 0.6}}], "another_path": {"mechanism": "oxidation in several steps", "points": ["the reactants' complex", {"point": "saddle 3", "what": "Between the two ends of its descents, Si2–O5 forms and H15 moves from O5 to O9.", "unstable_mode_per_cm": "434i", "that_mode_mostly_changes": ["O5–H15", "O9–H15"], "free_energy_at_25_C_kJ_per_mol": {"ωB97M-V": 59.9, "PBE0-D3(BJ)": 54.1, "r²SCAN-D4": 44.0, "LC-ωPBE-D3(BJ)": 62.0, "CCSD(T)": 70.9, "ωB97M-V in C-PCM": 61.7}, "energy_without_thermal_terms_by_ωB97M-V_kJ_per_mol": 6.9, "note": "By ωB97M-V, with the thermal terms, it lies under a neighbouring minimum, and so is no barrier from that side.", "centre": "Si2", "centre's_charge": 0.88, "centre's_neighbours": [{"atoms": "Si2–Si3", "group": "SiH₂(F), which leaves", "length_ang": 2.329, "bond_order": 0.93, "charge": 0.81}, {"atoms": "Si2–O1", "group": "OH", "length_ang": 1.703, "bond_order": 0.66, "charge": -0.88, "hydrogen_bonds_accepted": 1, "angle_from_the_leaving_atom": 121}, {"atoms": "Si2–O5", "group": "O(O)", "length_ang": 1.99, "bond_order": 0.31, "charge": -0.46, "hydrogen_bonds_accepted": 1, "angle_from_the_leaving_atom": 96}, {"atoms": "Si2–H11", "group": "H", "length_ang": 1.486, "bond_order": 0.88, "charge": -0.19, "angle_from_the_leaving_atom": 117}, {"atoms": "Si2–H12", "group": "H", "length_ang": 1.55, "bond_order": 0.77, "charge": -0.26, "angle_from_the_leaving_atom": 86}], "other_changing_bonds": [{"atoms": "O5–H15", "length_ang": 1.248, "bond_order": 0.38}, {"atoms": "O9–H15", "length_ang": 1.171, "bond_order": 0.46}]}, {"point": "intermediate 2", "what": "an adduct", "molecules": "Si₂H₆O₃F⁻ + H₃O⁺ + 2 H₂O", "free_energy_at_25_C_kJ_per_mol": {"ωB97M-V": 64.0, "PBE0-D3(BJ)": 57.9, "r²SCAN-D4": 48.1, "LC-ωPBE-D3(BJ)": 67.0, "CCSD(T)": 75.3, "ωB97M-V in C-PCM": 68.0}, "energy_without_thermal_terms_by_ωB97M-V_kJ_per_mol": 5.6, "centre": "Si2", "centre's_charge": 0.9, "centre's_neighbours": [{"atoms": "Si2–Si3", "group": "SiH₂(F), which leaves", "length_ang": 2.326, "bond_order": 0.93, "charge": 0.78}, {"atoms": "Si2–O1", "group": "OH", "length_ang": 1.71, "bond_order": 0.65, "charge": -0.88, "hydrogen_bonds_accepted": 1, "angle_from_the_leaving_atom": 122}, {"atoms": "Si2–O5", "group": "O(O)", "length_ang": 1.908, "bond_order": 0.36, "charge": -0.51, "hydrogen_bonds_accepted": 1, "angle_from_the_leaving_atom": 98}, {"atoms": "Si2–H11", "group": "H", "length_ang": 1.49, "bond_order": 0.87, "charge": -0.2, "angle_from_the_leaving_atom": 117}, {"atoms": "Si2–H12", "group": "H", "length_ang": 1.566, "bond_order": 0.74, "charge": -0.28, "angle_from_the_leaving_atom": 82}]}, {"point": "saddle 4", "what": "Between the two ends of its descents, Si3–O6 forms, Si2–Si3 breaks, O5–O6 breaks and H16 moves from O7 to O5.", "unstable_mode_per_cm": "416i", "that_mode_mostly_changes": ["O5–O6", "Si3–O6"], "free_energy_at_25_C_kJ_per_mol": {"ωB97M-V": 95.0, "PBE0-D3(BJ)": 79.8, "r²SCAN-D4": 47.7, "LC-ωPBE-D3(BJ)": 113.1, "CCSD(T)": 98.0, "ωB97M-V in C-PCM": 96.6}, "energy_without_thermal_terms_by_ωB97M-V_kJ_per_mol": 36.4, "centre": "Si2", "centre's_charge": 0.99, "centre's_neighbours": [{"atoms": "Si2–Si3", "group": "SiH₂(F)(O), which leaves", "length_ang": 2.43, "bond_order": 0.72, "charge": 0.84}, {"atoms": "Si2–O1", "group": "OH", "length_ang": 1.722, "bond_order": 0.63, "charge": -0.85, "hydrogen_bonds_accepted": 1, "angle_from_the_leaving_atom": 133}, {"atoms": "Si2–O6", "group": "O(O)(Si)", "length_ang": 1.791, "bond_order": 0.5, "charge": -0.58, "hydrogen_bonds_accepted": 1, "angle_from_the_leaving_atom": 68}, {"atoms": "Si2–H11", "group": "H", "length_ang": 1.529, "bond_order": 0.78, "charge": -0.27, "angle_from_the_leaving_atom": 93}, {"atoms": "Si2–H12", "group": "H", "length_ang": 1.491, "bond_order": 0.87, "charge": -0.21, "angle_from_the_leaving_atom": 112}], "other_changing_bonds": [{"atoms": "Si3–O6", "length_ang": 2.407, "bond_order": 0.2}, {"atoms": "O5–O6", "length_ang": 1.605, "bond_order": 0.8}, {"atoms": "O7–H16", "length_ang": 1.021, "bond_order": 0.66}]}, "the products' complex"], "barrier_at_25_C_kJ_per_mol": {"ωB97M-V": 95.0, "PBE0-D3(BJ)": 79.8, "r²SCAN-D4": 48.1, "LC-ωPBE-D3(BJ)": 113.1, "CCSD(T)": 98.0, "ωB97M-V in C-PCM": 96.6}}, "net_reaction": {"about": "That bond's reaction with the neutral reagent, between separate molecules in the continuum with no explicit water, each at 1 mol/L but for water, which is pure. The path's own products may differ from these, as by taking up water. Against eight measured equilibria, ωB97M-V's net reactions are 28 kJ/mol (109%) too favourable for the four in which HF replaces a borate's OH, and 6 (47%) off on average for the rest.", "smiles": "OO + O[SiH2][SiH2]F >> O + O[SiH2]O[SiH2]F", "free_energy_at_25_C_kJ_per_mol": {"ωB97M-V": -570.6, "PBE0-D3(BJ)": -544.5, "r²SCAN-D4": -560.9, "LC-ωPBE-D3(BJ)": -558.0, "CCSD(T)": -581.4, "ωB97M-V in C-PCM": -572.8}, "energy_without_thermal_terms_by_ωB97M-V_kJ_per_mol": -589.7}, "other_saddles_or_held_points": {"about": "These are the structures' own B3LYP-D4 energies, with no thermal terms, above the reactants' complex. None is on the paths above.", "list": [{"between": ["the reactants' complex", "an intermediate with the bond whole"], "is_a_saddle": true, "energy_kJ_per_mol": 37.1, "changing_bonds_ang": ["O–H 1.19", "Si–O 1.90", "O–H 1.58", "O–H 1.02", "O–H 1.23"]}, {"between": ["the products' complex", "an intermediate with the bond whole"], "is_a_saddle": true, "energy_kJ_per_mol": 52.9, "changing_bonds_ang": ["O–H 1.05", "Si–Si 2.47", "Si–O 2.48", "O–O 1.60", "O–H 1.47"]}]}, "starts_in_the_search": 8779, "series": ["SiH₂(OH) bound to a substituted Si, in which what changes is the group that leaves", "SiH₂(OH)–SiH₂F with each etchant"], "structures_ang": {"the separate cluster": ["O 1.495 1.195 0.272", "Si 0.272 0.236 0.867", "Si -0.855 -0.619 -1.010", "F 0.168 -1.579 -1.859", "H 2.091 1.636 0.898", "H -0.682 1.024 1.694", "H 0.817 -0.864 1.706", "H -2.007 -1.469 -0.621", "H -1.299 0.441 -1.947"], "the reactants' complex": ["O 0.086 -0.157 -2.103", "Si -0.484 1.364 -1.780", "Si 1.107 2.700 -0.672", "F 1.715 3.722 -1.835", "O 0.309 1.148 1.283", "O 1.302 0.268 1.839", "O -0.985 -2.906 0.837", "O -1.870 -0.356 1.545", "O 1.211 -1.595 -0.106", "H 0.515 -0.678 -1.378", "H -0.807 1.954 -3.106", "H -1.744 1.318 -0.988", "H 0.562 3.641 0.333", "H 2.317 1.995 -0.198", "H -1.620 -1.271 1.281", "H 1.397 -0.426 1.132", "H -0.884 -3.518 1.585", "H -1.513 -3.391 0.182", "H -2.527 -0.076 0.889", "H -0.541 0.621 1.379", "H 0.492 -2.191 0.216", "H 1.960 -2.166 -0.336"], "saddle 1": ["O 1.511 -1.479 0.116", "Si 0.893 -0.971 -1.363", "Si 0.711 1.373 -1.510", "F 0.590 1.361 -3.226", "O 0.707 1.537 0.522", "O 1.888 1.020 1.177", "O -0.258 -1.969 2.167", "O -1.144 0.473 1.669", "O -2.946 0.068 -0.253", "H 1.918 -0.742 0.618", "H 1.762 -1.505 -2.450", "H -0.433 -1.634 -1.515", "H -0.592 2.050 -1.291", "H 1.953 2.182 -1.448", "H -0.236 0.992 1.132", "H 2.535 1.738 1.052", "H 0.377 -1.978 1.412", "H -0.908 -2.661 1.966", "H -1.849 0.350 0.966", "H -0.853 -0.458 1.918", "H -3.054 0.855 -0.811", "H -2.572 -0.603 -0.849"], "intermediate 1": ["O 1.825 -1.363 -0.132", "Si 1.027 -1.066 -1.590", "Si 0.201 1.132 -1.749", "F -0.267 0.858 -3.409", "O 0.530 1.509 0.115", "O 1.913 1.328 0.510", "O -3.168 0.119 0.649", "O 0.193 -2.053 1.944", "O -0.846 0.303 1.820", "H 2.178 -0.534 0.251", "H 1.956 -1.380 -2.714", "H -0.059 -2.082 -1.652", "H -1.192 1.471 -1.337", "H 1.155 2.219 -2.098", "H 0.703 -2.213 2.754", "H 2.345 2.137 0.182", "H -3.851 0.686 1.042", "H -3.037 0.473 -0.247", "H -1.766 0.222 1.401", "H 0.863 -1.938 1.224", "H -0.461 -0.641 1.920", "H -0.244 0.814 1.115"], "saddle 2": ["O 1.070 -0.302 2.025", "Si 1.232 1.363 1.691", "Si 0.361 1.869 -0.540", "F -0.619 2.052 -1.945", "O -2.389 1.126 -0.280", "O -0.957 1.291 0.393", "O -2.368 -1.533 0.021", "O 0.070 -2.075 0.453", "O 1.375 -1.816 -1.770", "H 1.586 -0.683 2.754", "H 2.707 1.643 1.737", "H 0.665 2.099 2.862", "H 1.334 0.964 -1.229", "H 0.799 3.297 -0.529", "H -2.183 1.429 -1.189", "H 0.454 -1.373 1.087", "H -2.697 -1.979 -0.774", "H -2.440 -0.555 -0.165", "H -0.930 -1.851 0.272", "H 0.571 -1.991 -0.430", "H 0.871 -2.116 -2.544", "H 1.489 -0.858 -1.900"], "the products' complex": ["O -0.519 1.820 0.463", "Si -1.718 1.804 -0.654", "Si -1.642 -1.290 -1.421", "F -0.275 -1.470 -2.290", "O 2.260 -0.906 -0.842", "O -1.939 0.292 -1.273", "O 1.353 -1.928 1.521", "O 1.943 1.750 -0.432", "O -0.493 -0.125 2.426", "H 0.440 1.821 0.147", "H -1.392 2.693 -1.789", "H -2.963 2.193 0.034", "H -2.710 -1.928 -2.207", "H -1.382 -1.924 -0.118", "H 1.595 -1.141 -1.510", "H 2.117 0.781 -0.582", "H 0.673 -1.297 1.870", "H 0.879 -2.764 1.399", "H 1.924 -1.314 -0.003", "H 2.607 2.034 0.215", "H -0.245 0.283 3.269", "H -0.513 0.616 1.777"], "saddle 3": ["O 0.914 0.068 -2.100", "Si 1.830 -0.327 -0.721", "Si 1.685 0.950 1.222", "F 0.557 0.579 2.381", "O 0.233 -1.453 -0.347", "O 0.432 -2.153 0.894", "O -2.246 0.511 2.173", "O -1.583 1.226 -2.033", "O -2.031 -0.614 -0.210", "H 1.407 0.634 -2.714", "H 2.604 -1.593 -0.649", "H 3.016 0.598 -1.096", "H 1.394 2.370 0.885", "H 2.986 0.913 1.946", "H -0.933 -1.018 -0.260", "H 0.589 -3.064 0.592", "H -2.655 -0.064 2.839", "H -1.304 0.563 2.424", "H -2.021 1.090 -2.888", "H -0.676 0.847 -2.141", "H -2.165 -0.192 0.692", "H -2.032 0.128 -0.888"], "intermediate 2": ["O 0.862 0.308 -2.047", "Si 1.793 -0.200 -0.707", "Si 1.620 0.835 1.369", "F 0.581 0.262 2.538", "O 0.372 -1.456 -0.496", "O 0.659 -2.281 0.651", "O -2.194 0.077 2.215", "O -1.739 1.136 -1.920", "O -2.009 -0.783 -0.227", "H 1.311 1.002 -2.552", "H 2.747 -1.340 -0.813", "H 2.870 0.913 -0.938", "H 1.195 2.253 1.199", "H 2.951 0.849 2.038", "H -0.996 -1.094 -0.318", "H 0.990 -3.099 0.241", "H -2.604 0.954 2.294", "H -1.259 0.208 2.466", "H -2.170 0.994 -2.777", "H -0.790 0.880 -2.053", "H -2.126 -0.418 0.716", "H -2.065 0.000 -0.877"], "saddle 4": ["O -0.403 1.758 0.749", "Si 0.079 0.581 1.910", "Si -0.393 -1.789 2.171", "F -1.580 -1.927 3.322", "O 2.085 0.178 -0.234", "O 0.906 -0.420 0.676", "O 0.698 1.898 -1.514", "O -0.304 -1.540 -1.638", "O -0.757 0.615 -3.170", "H -1.008 2.436 1.086", "H -1.016 0.990 2.897", "H 1.296 0.997 2.664", "H 0.747 -2.542 2.759", "H -0.935 -2.571 1.030", "H 2.385 -0.647 -0.657", "H 1.367 1.190 -1.205", "H 0.092 1.445 -2.218", "H 0.144 1.973 -0.647", "H -1.036 -2.117 -1.371", "H 0.039 -1.157 -0.800", "H -1.686 0.893 -3.144", "H -0.717 -0.244 -2.666"]}, "run_times": ["search by a learned potential (OrbMol-v2) plus a model of solvation, 2 runs (13 to 22 atoms): 121 to 1,208 s each on 16 vCPUs (AMD EPYC).", "convergence of saddles, with the descents to their ends, by B3LYP-D4 in C-PCM water, in PySCF, 7 runs (22 atoms): 400 to 1,075 s each on 8 vCPUs (AMD EPYC).", "relaxation of the lowest candidates by B3LYP-D4 in C-PCM water, in PySCF, 4 runs (22 atoms): 294 to 446 s each on 8 vCPUs (AMD EPYC).", "vibrations by B3LYP-D4 in C-PCM water, in PySCF, 8 runs (22 atoms): 374 to 669 s each on 16 vCPUs (AMD EPYC).", "def2-TZVPD single points in PySCF, in four functionals in SMD water, and in ωB97M-V also in C-PCM and a vacuum, 14 runs (3 to 22 atoms): 18 to 616 s each on 4 vCPUs (AMD EPYC, Intel Xeon).", "search by a learned potential (OrbMol-v2) plus a model of solvation, 4 runs (3 to 10 atoms): 10 to 276 s each on 4 vCPUs (AMD EPYC).", "relaxation of the lowest candidates by B3LYP-D4 in C-PCM water, in PySCF, 5 runs (3 to 13 atoms): 17 to 159 s each on 4 vCPUs (AMD EPYC).", "vibrations by B3LYP-D4 in C-PCM water, in PySCF, 5 runs (3 to 13 atoms): 7 to 184 s each on 4 vCPUs (AMD EPYC, Intel Xeon)."]}